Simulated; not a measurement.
{"formula": "La2Ag3", "space_group": "Fdd2", "property": "Bader charges", "method": {"name": "r²SCAN, with Bader's analysis of the density", "program": "our DFT code", "known_error": "In our tests on over 100 crystals, our DFT code's and VASP's mean charges of an element differed by 0.01 e in the median, and by about 0.3 e at most, in perchlorates, where our DFT code's match a calculation with all the electrons."}, "notes": ["A Bader charge is not an oxidation state: in a salt it's usually smaller, and in an alloy it also counts how the atoms share the space.", "Our own script averages the atoms' charges, and gives any maximum of the density on a bond between two like atoms of a non-metal or metalloid to those atoms.", "Electrons between the atoms, as in an electride, count as an atom's unless the density has a maximum there."], "structure": {"cell": {"a": 10.129, "b": 17.052, "c": 5.943}, "sites": [["La", "16b", 0.0785, 0.1993, 0], ["Ag", "8a", 0, 0, 0.1975], ["Ag", "16b", 0.0733, 0.1238, 0.5065]], "relaxed_in": "r²SCAN", "starting_structure": "a calculated one from the Alexandria database"}, "values": {"mean_charges_e": {"La": 1.3, "Ag": -0.87}, "mean_basin_volumes_Å3": {"La": 25.4, "Ag": 25.8}}, "ground_state": {"method": "r²SCAN", "program": "our DFT code", "energy_above_hull_meV_per_atom": 72, "magnetic_order": "none"}, "notes_on_the_results": {"notes": ["The remaining notes are on the crystal's structure and ground state.", "Another structure of this formula, one from Alexandria in space group Cmcm, lies 53 meV per atom below the crystal."]}, "run_times": {"this_property": ["Our DFT code, r²SCAN single point with Bader charges (10 atoms, 375 k-points): 2.2 min on 4 vCPUs (Intel Xeon)."]}}